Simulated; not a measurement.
{"series": "Ions by the loss of H from SnH₃₋ₙBrₙ, in the gas", "what_changes": "the number of H ligands that Br replaces, n", "about": "These values are gathered from the members' own records, and the series may have further members that aren't given here. A pair of members is compared in the methods that have both. The methods disagree on it if two put it in opposite orders, each by more than any stated margin, and it's otherwise too close to tell if one is within that margin. Signs are counted likewise. A percentage is null where the mean size is within the margin. Agreement between methods doesn't show that they're right.", "quantities": [{"quantity": "the threshold at 0 K of dissociative attachment, with the electron on what is lost, in eV", "methods_and_checks": ["A threshold is the least energy that an electron has to bring for the parts at rest, with no barrier or resonance calculated, and a negative one means that the step gives out energy. Single points in PySCF, in a triple-zeta basis with diffuse functions (quadruple zeta for CCSD(T)), on ωB97X-D3(BJ) structures, with a shared spin–orbit shift and, unless the value is vertical, zero-point energy. A member may never have been made. Each ion has the lowest form that any start reached. Other isomers weren't searched for, and may lie lower. Thresholds of attachment aren't checked against measurements."], "members": [{"member": "e⁻ + SnH3 → SnH2 + H⁻", "ωB97M-V": 1.27, "PBE0-D3(BJ)": 1.45, "r²SCAN-D4": 1.48, "B2GP-PLYP-D3(BJ)": 1.43, "CCSD(T)": 1.29}, {"member": "e⁻ + SnH2Br → SnHBr + H⁻", "ωB97M-V": 0.85, "PBE0-D3(BJ)": 1.0, "r²SCAN-D4": 1.01, "B2GP-PLYP-D3(BJ)": 0.96, "CCSD(T)": 0.84}, {"member": "e⁻ + SnHBr2 → SnBr2 + H⁻", "ωB97M-V": 0.36, "PBE0-D3(BJ)": 0.5, "r²SCAN-D4": 0.5, "B2GP-PLYP-D3(BJ)": 0.44, "CCSD(T)": 0.34}], "agreement": {"margin": 0.05, "all methods": {"on_each_member's_sign": {"agree": 3, "disagree": 0}, "on_each_pair's_order": {"agree": 3, "disagree": 0}}, "PBE0-D3(BJ) against ωB97M-V": {"on_each_member's_sign": {"agree": 3, "disagree": 0}, "on_each_pair's_order": {"agree": 3, "disagree": 0}, "mean_difference": 0.157, "mean_absolute_difference_as_percent_of_the_mean_size": 19.0, "mean_absolute_difference_in_changes_between_members_as_percent_of_their_mean_size": 4.4}, "r²SCAN-D4 against ωB97M-V": {"on_each_member's_sign": {"agree": 3, "disagree": 0}, "on_each_pair's_order": {"agree": 3, "disagree": 0}, "mean_difference": 0.17, "mean_absolute_difference_as_percent_of_the_mean_size": 20.6, "mean_absolute_difference_in_changes_between_members_as_percent_of_their_mean_size": 7.7}, "B2GP-PLYP-D3(BJ) against ωB97M-V": {"on_each_member's_sign": {"agree": 3, "disagree": 0}, "on_each_pair's_order": {"agree": 3, "disagree": 0}, "mean_difference": 0.117, "mean_absolute_difference_as_percent_of_the_mean_size": 14.1, "mean_absolute_difference_in_changes_between_members_as_percent_of_their_mean_size": 8.8}, "CCSD(T) against ωB97M-V": {"on_each_member's_sign": {"agree": 3, "disagree": 0}, "on_each_pair's_order": {"agree": 3, "disagree": 0}, "mean_difference": -0.00333, "mean_absolute_difference_as_percent_of_the_mean_size": 2.0, "mean_absolute_difference_in_changes_between_members_as_percent_of_their_mean_size": 4.4}}}, {"quantity": "the threshold at 0 K of dissociative ionisation, in eV", "methods_and_checks": ["A threshold is the least energy that an electron has to bring for the parts at rest, with no barrier or resonance calculated, and a negative one means that the step gives out energy. Single points in PySCF, in a triple-zeta basis with diffuse functions (quadruple zeta for CCSD(T)), on ωB97X-D3(BJ) structures, with a shared spin–orbit shift and, unless the value is vertical, zero-point energy. A member may never have been made. Each ion has the lowest form that any start reached. Other isomers weren't searched for, and may lie lower. The check that follows covers only the members that are marked as within it. On 16 measured thresholds of dissociative ionisation (of halomethanes, three hydrides and three carbonyls), ωB97M-V is off by a mean of 0.25 eV (2.1%), which passes the limit of 3% that was set beforehand, as do its trends."], "members": [{"member": "e⁻ + SnH3 → SnH2⁺ (as loosely held pieces) + H + 2 e⁻", "note": "SnH2⁺ has 2 stretched or broken Sn–H bonds (2.47 Å) and 1 new H–H contact at a bonding distance (0.76 Å). Without the long bonds, its pieces are Sn (Hirshfeld charge +0.86) and H2 (Hirshfeld charge +0.14). So this value isn't comparable with an intact ion's.", "ωB97M-V": 9.75, "PBE0-D3(BJ)": 9.78, "r²SCAN-D4": 9.97, "B2GP-PLYP-D3(BJ)": 9.56, "CCSD(T)": 9.76}, {"member": "e⁻ + SnH2Br → SnHBr⁺ + H + 2 e⁻", "ωB97M-V": 10.54, "PBE0-D3(BJ)": 10.42, "r²SCAN-D4": 10.49, "B2GP-PLYP-D3(BJ)": 10.39, "CCSD(T)": 10.56}, {"member": "e⁻ + SnHBr2 → SnBr2⁺ + H + 2 e⁻", "ωB97M-V": 10.6, "PBE0-D3(BJ)": 10.47, "r²SCAN-D4": 10.54, "B2GP-PLYP-D3(BJ)": 10.43, "CCSD(T)": 10.6}], "agreement": {"margin": 0.05, "all methods": {"on_each_member's_sign": {"agree": 3, "disagree": 0}, "on_each_pair's_order": {"agree": 2, "disagree": 0, "too_close_to_tell": 1}}, "PBE0-D3(BJ) against ωB97M-V": {"on_each_member's_sign": {"agree": 3, "disagree": 0}, "on_each_pair's_order": {"agree": 2, "disagree": 0, "too_close_to_tell": 1}, "mean_difference": -0.0733, "mean_absolute_difference_as_percent_of_the_mean_size": 0.9, "mean_absolute_difference_in_changes_between_members_as_percent_of_their_mean_size": 18.8}, "r²SCAN-D4 against ωB97M-V": {"on_each_member's_sign": {"agree": 3, "disagree": 0}, "on_each_pair's_order": {"agree": 2, "disagree": 0, "too_close_to_tell": 1}, "mean_difference": 0.0367, "mean_absolute_difference_as_percent_of_the_mean_size": 1.1, "mean_absolute_difference_in_changes_between_members_as_percent_of_their_mean_size": 32.9}, "B2GP-PLYP-D3(BJ) against ωB97M-V": {"on_each_member's_sign": {"agree": 3, "disagree": 0}, "on_each_pair's_order": {"agree": 2, "disagree": 0, "too_close_to_tell": 1}, "mean_difference": -0.17, "mean_absolute_difference_as_percent_of_the_mean_size": 1.7, "mean_absolute_difference_in_changes_between_members_as_percent_of_their_mean_size": 4.7}, "CCSD(T) against ωB97M-V": {"on_each_member's_sign": {"agree": 3, "disagree": 0}, "on_each_pair's_order": {"agree": 2, "disagree": 0, "too_close_to_tell": 1}, "mean_difference": 0.01, "mean_absolute_difference_as_percent_of_the_mean_size": 0.1, "mean_absolute_difference_in_changes_between_members_as_percent_of_their_mean_size": 2.4}}}, {"quantity": "the threshold at 0 K of dissociative attachment, with the electron on what remains, in eV", "methods_and_checks": ["A threshold is the least energy that an electron has to bring for the parts at rest, with no barrier or resonance calculated, and a negative one means that the step gives out energy. Single points in PySCF, in a triple-zeta basis with diffuse functions (quadruple zeta for CCSD(T)), on ωB97X-D3(BJ) structures, with a shared spin–orbit shift and, unless the value is vertical, zero-point energy. A member may never have been made. Each ion has the lowest form that any start reached. Other isomers weren't searched for, and may lie lower. Thresholds of attachment aren't checked against measurements."], "members": [{"member": "e⁻ + SnH3 → SnH2⁻ + H", "ωB97M-V": 0.9, "PBE0-D3(BJ)": 0.8, "r²SCAN-D4": 0.81, "B2GP-PLYP-D3(BJ)": 0.83, "CCSD(T)": 0.84}, {"member": "e⁻ + SnH2Br → SnHBr⁻ + H", "ωB97M-V": 0.13, "PBE0-D3(BJ)": 0.07, "r²SCAN-D4": 0.1, "B2GP-PLYP-D3(BJ)": 0.03, "CCSD(T)": 0.07}, {"member": "e⁻ + SnHBr2 → SnBr2⁻ + H", "ωB97M-V": -0.62, "PBE0-D3(BJ)": -0.65, "r²SCAN-D4": -0.59, "B2GP-PLYP-D3(BJ)": -0.73, "CCSD(T)": -0.66}], "agreement": {"margin": 0.05, "all methods": {"on_each_member's_sign": {"agree": 2, "disagree": 0, "too_close_to_tell": 1}, "on_each_pair's_order": {"agree": 3, "disagree": 0}}, "PBE0-D3(BJ) against ωB97M-V": {"on_each_member's_sign": {"agree": 3, "disagree": 0}, "on_each_pair's_order": {"agree": 3, "disagree": 0}, "mean_difference": -0.0633, "mean_absolute_difference_as_percent_of_the_mean_size": 11.5, "mean_absolute_difference_in_changes_between_members_as_percent_of_their_mean_size": 4.6}, "r²SCAN-D4 against ωB97M-V": {"on_each_member's_sign": {"agree": 3, "disagree": 0}, "on_each_pair's_order": {"agree": 3, "disagree": 0}, "mean_difference": -0.03, "mean_absolute_difference_as_percent_of_the_mean_size": 9.1, "mean_absolute_difference_in_changes_between_members_as_percent_of_their_mean_size": 7.9}, "B2GP-PLYP-D3(BJ) against ωB97M-V": {"on_each_member's_sign": {"agree": 2, "disagree": 0, "too_close_to_tell": 1}, "on_each_pair's_order": {"agree": 3, "disagree": 0}, "mean_difference": -0.0933, "mean_absolute_difference_as_percent_of_the_mean_size": 17.0, "mean_absolute_difference_in_changes_between_members_as_percent_of_their_mean_size": 2.6}, "CCSD(T) against ωB97M-V": {"on_each_member's_sign": {"agree": 3, "disagree": 0}, "on_each_pair's_order": {"agree": 3, "disagree": 0}, "mean_difference": -0.0533, "mean_absolute_difference_as_percent_of_the_mean_size": 9.7, "mean_absolute_difference_in_changes_between_members_as_percent_of_their_mean_size": 1.3}}}]}